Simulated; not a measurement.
{"formula": "K2ErYTe4", "space_group": "P2/m", "property": "effective masses", "method": {"name": "r²SCAN+rVV10 without spin–orbit coupling or phonons, as the bare bands' conductivity masses, averaged over each edge's carriers at 300 K", "program": "Our DFT code and BoltzTraP2 26.3.1", "known_error": "We have no test with 4f electrons in the core, and in our tests against HSE06 with spin–orbit coupling, r²SCAN's mean masses were 8% off for the electrons of 12 semiconductors and 13% off for the holes of nine, which were mostly too light."}, "notes": ["A carrier's mass is the harmonic mean over directions.", "The distance to the next band is the least at one k-point, among the states within 0.1 eV of the edge.", "Spin–orbit coupling on its heavy atoms can change the masses markedly.", "Real 4f levels, which are left out, can lie within the gap, and then take the place of a band edge.", "Coordinates of k are in the reciprocal axes of the conventional cell.", "The remaining notes are on the crystal's structure and ground state.", "Er is calculated as trivalent, with its 4f electrons held in the core, so their moment and levels are left out. Its PAW file is pslibrary's, regenerated with an added f projector that was set by agreement with VASP.", "The gap in r²SCAN+rVV10 is typically 20 to 30% too narrow, by our tests.", "With spin–orbit coupling a gap in r²SCAN+rVV10 is usually too narrow, so it needn't be nearer the real one than the gap without.", "The ground state's values with spin–orbit coupling are our DFT code's without it, plus the changes that VASP finds in r²SCAN, since our DFT code can't add it with our PAW files that hold 4f electrons in the core."], "caution": "The crystal's structure or ground state is in some doubt; see the notes after the results.", "values": {"electron_mass_mₑ": 0.52, "electron_masses_by_direction_mₑ": {"along b": 0.44, "at 4° from a": 0.45, "at 4° from the normal to the ab plane": 0.77}, "electron_density_of_states_mass_mₑ": 1.1, "effective_density_of_conduction_states_at_300_K_per_cm3": 2.9e+19, "conduction_bottom_at": "zone-boundary point k = (0.5, 0.5, −0.5)", "distance_to_the_next_conduction_band_eV": 0.01, "hole_mass_mₑ": 0.52, "hole_masses_by_direction_mₑ": {"along a": 0.37, "along b": 0.37, "normal to the ab plane": 2.3}, "hole_density_of_states_mass_mₑ": 1.0, "effective_density_of_valence_states_at_300_K_per_cm3": 2.5e+19, "valence_top_at": "Γ", "distance_to_the_next_valence_band_eV": 0.0}, "structure": {"cell": {"a": 7.697, "b": 4.443, "c": 8.494, "beta": 107.59}, "sites": [["K", "1a", 0, 0, 0], ["K", "1e", 0.5, 0.5, 0], ["Er", "1f", 0, 0.5, 0.5], ["Y", "1g", 0.5, 0, 0.5], ["Te", "2m", 0.2345, 0, 0.71], ["Te", "2n", 0.2604, 0.5, 0.2887]], "relaxed_in": "r²SCAN+rVV10", "starting_structure": "a calculated one from the Alexandria database"}, "ground_state": {"method": "r²SCAN+rVV10", "program": "our DFT code", "energy_above_hull_meV_per_atom": 0, "magnetic_order_without_4f_moments": "none"}, "notes_on_the_results": {"notes": ["The conduction band comes within 0.02 eV of its bottom at Γ too.", "Two bands meet at the valence top, to within 5 meV.", "The remaining notes are on the crystal's structure and ground state.", "The ground state's band edges weren't searched for again with spin–orbit coupling, so its gap with that may be too wide."]}, "run_times": {"this_property": ["Our DFT code, r²SCAN+rVV10 single point with band energies, 6 runs (8 atoms, 32 k-points): from 8 s (bands at 72 k-points) to 18 s (bands at 320 k-points) on 16 vCPUs (Intel Xeon), summing to 78 s.", "BoltzTraP2, band interpolation and Boltzmann transport (8 atoms, 5 bands, 644 irreducible k-points): 32 s on 4 vCPUs (AMD EPYC).", "Together these used 23 vCPU-minutes."]}}